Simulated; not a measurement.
{"formula": "BeCrSnF6", "space_group": "P1", "property": "electric field gradients and quadrupole couplings", "method": {"name": "r²SCAN+U+rVV10 (U = 1 eV on Cr)", "program": "dft", "known_error": "In our tests on 74 crystals, none a known magnet or with a U, 83 quadrupole couplings lay typically 10% from the measured ones, but small ones can be far off, and in four salts with nearly degenerate d orbitals Fe's Mössbauer splittings were mostly 1.6 to 3 times too large."}, "notes": ["The gradients are for atoms at rest. Vzz is the tensor's principal value of largest size. A coupling is the size of eQVzz/h, for the isotope's tabulated quadrupole moment Q (Stone, IAEA, INDC(NDS)-0833, 2021). A site's number counts its element's sites in the structure's order.", "Spin–orbit coupling is left out, which can move the gradients at and beside Sn. In our tests it moved some heavy elements' by next to nothing, and Bi's in Bi₂Se₃ by over half.", "The gradients are those of the magnetic state, whose order, uneven filling of the orbitals or slight distortion can give a site a gradient or an asymmetry that the structure's symmetry forbids. Where it makes a site's atoms differ, the largest is given. An NQR line leaves out the hyperfine field of that order, which would split it.", "The remaining notes are on the crystal's structure and ground state.", "In our tests on five chlorides and bromides, the gap in r²SCAN with a U was up to 1.5 eV too narrow. We have tested no fluoride, whose gap may be several eV too narrow.", "r²SCAN+U+rVV10 can choose the wrong magnetic order, or give one to a crystal that really has none."], "caution": "Some of these results are doubtful; see the notes after them.", "structure": {"cell": {"a": 4.971, "b": 4.942, "c": 5.465, "alpha": 82.85, "beta": 67.17, "gamma": 85.8}, "sites": [["Be", "1a", 0, 0, 0], ["Cr", "1a", 0.4055, 0.1358, 0.3476], ["Sn", "1a", 0.7398, 0.5898, 0.6833], ["F", "1a", 0.1112, 0.8656, 0.7391], ["F", "1a", 0.1453, 0.464, 0.4121], ["F", "1a", 0.2341, 0.0129, 0.1134], ["F", "1a", 0.6107, 0.2357, 0.5644], ["F", "1a", 0.7269, 0.8463, 0.2159], ["F", "1a", 0.8749, 0.2945, 0.9531]], "relaxed_in": "r²SCAN+U+rVV10 (U = 1 eV on Cr)", "starting_structure": "a calculated one from the Alexandria database"}, "values": {"sites": {"Be": {"Vzz_1e21_V_per_m2": -0.17, "asymmetry": 0.67, "Vzz_axis": "at 43° to its shortest bond (to F)", "isotope": "9Be", "quadrupole_coupling_size_MHz": 0.218, "highest_NQR_line_MHz": 0.117}, "Cr": {"Vzz_1e21_V_per_m2": -3.73, "asymmetry": 0.08, "isotope": "53Cr", "quadrupole_coupling_size_MHz": 13.5, "highest_NQR_line_MHz": 6.76}, "Sn": {"Vzz_1e21_V_per_m2": -20.2, "asymmetry": 0.37}, "F1": {"Vzz_1e21_V_per_m2": 4.89, "asymmetry": 0.94}, "F2": {"Vzz_1e21_V_per_m2": 10.6, "asymmetry": 0.32}, "F3": {"Vzz_1e21_V_per_m2": 10.1, "asymmetry": 0.06}, "F4": {"Vzz_1e21_V_per_m2": 8.83, "asymmetry": 0.32}, "F5": {"Vzz_1e21_V_per_m2": -5.44, "asymmetry": 0.9}, "F6": {"Vzz_1e21_V_per_m2": 8.55, "asymmetry": 0.2}}}, "ground_state": {"method": "r²SCAN+U+rVV10", "program": "dft", "energy_above_hull_meV_per_atom": 83, "magnetic_order": "ferromagnetic", "kind_of_order_is_decided_in_this_method": false}, "notes_on_the_results": {"notes": ["Where the asymmetry is near 1, Vzz's sign and axis say little.", "The remaining notes are on the crystal's structure and ground state.", "The magnetic order is undecided, since the lowest states are too close to rank with confidence.", "The gap depends on the order: in r²SCAN+U+rVV10 and on the same k-points, another state, with opposed spins and no net moment, has a gap that is 0.07 eV wider.", "The electrons with a U may settle in several states, and this is the lowest that a search found in this cell."]}, "run_times": {"this_property": ["r²SCAN+U+rVV10 single point with electric field gradients (9 atoms, 336 k-points, spin-polarised): 48 s on 16 vCPUs (Intel Xeon)."]}}